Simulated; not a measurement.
{"formula": "Rh5Al6", "space_group": "Immm", "property": "relaxed structure and formation energy", "method": {"name": "r²SCAN", "program": "dft", "known_error": "On alloys and other crystals with few anions or none in our tests, it missed measured formation enthalpies by 0.05 eV per atom and volumes by 1.5% on average. Its competing phases and elements may have used one too. Put on one zero, their energies agreed within 0.13 meV per atom in nine of ten, but about one magnetic run in fifty ended in another state."}, "notes": ["A learned potential took the relaxation's first steps, and DFT finished it. No distortion of lower symmetry was looked for, except any that an order of spins or orbitals brings, so the crystal may be unstable against one.", "The hull is built from a list of measured and predicted phases of these elements, in the same method. Most of those were relaxed by a learned potential and then loosely by DFT, which in a few left the potential's cell as it was.", "In our tests the cohesive energies of 22 transition metals missed by 0.4 eV per atom on average, and a compound carries its elements' errors in proportion.", "The states at the Fermi level are averaged over about 0.1 eV.", "A label such as Rh1 counts that element's sites, in the structure's order.", "The formation energy is relative to fcc Rh and fcc Al.", "Our list of phases has no other structure of this formula, so none was compared."], "values": {"formation_energy_eV_per_atom": -1.064, "energy_above_hull_meV_per_atom": 24, "cohesive_energy_eV_per_atom": 5.5, "band_gap_eV": 0.0, "states_at_fermi_level_per_eV_per_atom": 0.29, "unenhanced_sommerfeld_coefficient_mJ_per_K2_per_mol_of_atoms": 0.69, "density_g_per_cm3": 7.25, "volume_Å3_per_atom": 14.08, "magnetic_order": "none", "dimensions_of_bonding": 3, "is_polar": false, "nearest_neighbours_Å": {"Rh–Al": 2.54}, "neighbours": {"Rh1": "8 Al (4 at 2.55 and 4 at 2.61 Å) and 4 Rh at 2.94 Å [distorted cuboctahedron]", "Rh2": "8 Al (4 at 2.54, 2 at 2.55 and 2 at 2.58 Å) and 4 Rh (2 at 2.91 and 2 at 2.98 Å) [distorted anticuboctahedron]", "Rh3": "8 Al (2 at 2.56, 4 at 2.58 and 2 at 2.62 Å) and 6 Rh (2 at 2.91, 2 at 2.94 and 2 at 2.98 Å)", "Al1": "6 Rh (2 at 2.55, 2 at 2.56 and 2 at 2.61 Å) and 5 Al (1 at 2.73 and 4 at 2.95 Å)", "Al2": "7 Rh at 2.54 to 2.62 Å and 6 Al at 2.82 to 3.04 Å"}, "lowest_mixture_of_other_formulas": [{"formula": "RhAl", "space_group": "Pm-3m", "share_of_atoms": 0.788, "formation_energy_eV_per_atom": -1.167, "structure_is_from": "the Materials Project"}, {"formula": "Rh2Al5", "space_group": "P6_3/mmc", "share_of_atoms": 0.212, "formation_energy_eV_per_atom": -0.797, "structure_is_from": "the Materials Project"}], "energy_above_that_mixture_meV_per_atom": 24}, "structure": {"cell": {"a": 4.212, "b": 5.816, "c": 12.64}, "sites": [["Rh", "2a", 0, 0, 0], ["Rh", "4i", 0, 0, 0.3292], ["Rh", "4j", 0.5, 0, 0.1619], ["Al", "4h", 0, 0.2344, 0.5], ["Al", "8l", 0, 0.2576, 0.1632]], "relaxed_in": "r²SCAN", "before_relaxation": {"source": "a calculated one from the Alexandria database", "space_group": "Immm", "cell": {"a": 4.251, "b": 5.85, "c": 12.744}, "sites": [["Rh", "2a", 0, 0, 0], ["Rh", "4i", 0, 0, 0.3294], ["Rh", "4j", 0.5, 0, 0.1617], ["Al", "4h", 0, 0.2342, 0.5], ["Al", "8l", 0, 0.2579, 0.1629]]}}, "notes_on_the_results": {"notes": ["The relaxed crystal is itself among the listed phases, one from Alexandria.", "No lower state came from starting with parallel spins."]}, "run_times": {"relaxation_and_ground_state": ["The learned potential PET-MAD, first guess at the structure, which DFT may not use (11 atoms): 11 s on 4 vCPUs (AMD EPYC).", "r²SCAN single point, 5 runs (11 atoms): from 6 s (192 k-points, light settings) to 16 s (192 k-points, spin-polarised, light settings) on 4 vCPUs (AMD EPYC), summing to 60 s.", "r²SCAN relaxation (11 atoms, 243 k-points, 5 steps): 9 s on 16 vCPUs (AMD EPYC).", "r²SCAN single point with band energies (11 atoms, 320 k-points, bands at 249 k-points): 9 s on 16 vCPUs (AMD EPYC).", "Together these used 9.5 vCPU-minutes."]}}